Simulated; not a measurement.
{"formula": "Si3N4", "space_group": "P6_3/m", "property": "a dopant's or impurity's charge states, levels and formation energy", "of": {"defect": "Ge on Si's site"}, "series": ["Guests on Si's site in Si3N4 (P6_3/m)", "Ge on Si's site in different crystals"], "results": {"r²SCAN": {"method": {"name": "r²SCAN supercell at one k-point, searched from several starting structures in PBEsol, with more supplied afterwards, corrected for its size, and set against HSE06's band edges, with the energies of the states that are stable or nearly so from a larger supercell of 168 atoms", "program": "VASP 6.6.1 for the supercells and the alignment of the band edges, and our DFT code for the host's permittivities, gap in HSE06 and competing phases, with our own scripts for the search, the relaxations and the size correction", "known_error": "As it's run here, against 16 measured levels of s and p elements on a site (12 in Si or Ge), this method was 0.09 eV off on average, or 7% of the gap (34% at worst), where guessing mid-gap is 31% off. That passed our mark. It gave no value for 2 more. The tests of the method as it's run here weren't blind: the calculation, and our rules for which values count, were refined after results on those cases had been seen, though nothing was fitted to them. Formation energies were checked only for 8 interstitial 3d metals in Si, and were 0.43 eV (16%) from measured ones on average, and mostly too low.", "formation_energies": "They are VASP's, all lowered by 0.11 eV, which is our DFT code's difference from it on single points at a charge of 0, each with its own elements. That is because VASP's PAW files here are lighter."}, "values": {"host_band_gap_in_HSE06_eV": 5.77, "stable_charges": [0, -2], "transition_levels": [{"charges": "0/-2", "above_valence_band_eV": 4.68, "below_conduction_band_eV": 1.09}], "formation_energy_with_fermi_level_at_valence_band_top_eV": {"0": 1.1, "-1": 6.67, "-2": 10.46, "-3": 16.88, "-4": 22.53}, "formation_energy_with_fermi_level_in_mid_gap_eV": 1.1, "growth_for_these_energies": {"favours_the_defect": "most", "chemical_potentials_from_elements_at_0_K_eV": {"Ge": 0.0, "Si": -1.6}, "in_equilibrium_with": ["elemental Ge", "N₂ gas at 1000 K and 1 bar"]}}, "bader_charges": {"method": "Bader's partition of r²SCAN's density in our DFT code, on VASP's structures and spins, in units of e. They are usually much smaller than formal charges.", "by_the_cell's_charge": {"0": {"guest": 2.22, "atom_that_it_replaces": 3.22, "nearest_neighbours": [{"element": "N", "count": 4, "mean_charge": -2.17, "in_the_perfect_crystal": -2.41}]}, "−2": {"guest": 1.12, "atom_that_it_replaces": 3.22, "nearest_neighbours": [{"element": "N", "count": 3, "mean_charge": -2.23, "in_the_perfect_crystal": -2.41}]}}}, "second_code": {"method": "Our DFT code repeated the stable states in r²SCAN as single points on VASP's structures and spins, with its own PAW files and its own energies of the elements. It then searched each for a lower electronic state, with the spin free and the atoms held. The structures, the band edges, any change in a larger supercell and any hydrogen-like estimate are taken from the first calculation, so those aren't checked.", "levels_above_valence_band": {"(0/−2)": {"VASP_eV": 4.68, "dft_eV": 4.71, "difference_as_percent_of_the_gap": 0.5}}, "formation_energy_from_the_elements_in_mid_gap": {"VASP_eV": 2.82, "dft_eV": 2.71, "difference_as_percent": -3.9}, "search_by_charge": {"0": "It found no state more than 0.05 eV lower.", "−2": "It found no state more than 0.05 eV lower."}}, "g0w0": {"method": "Our DFT code ran G₀W₀ from r²SCAN, without spin–orbit coupling, on the host's own cell, with a k-mesh of 5×2×2, and on the defect's closed shells, with the supercell's 84 sites and one k-point. A closed shell's quasiparticle gives the level with the atoms held, and our own code corrects that for the cell's size, taking its charge as a point. VASP's energy of the relaxation that follows is added where an electron leaves, and subtracted where one arrives. A level that takes several electrons at once is the mean of its steps. These levels weren't converged in the cell's size or checked against measurements, and a d or f level can depend strongly on the functional from which G₀W₀ starts.", "host's_gap_eV": 6.63, "levels": {"(0/−2)": {"r²SCAN's_level_as_percent_of_HSE06's_gap": 81, "G₀W₀'s_level_above_its_valence_band_eV": 5.12, "as_percent_of_its_gap": 77, "steps": [{"from_charge": 0, "to_charge": -1, "G₀W₀'s_level_with_the_atoms_held_eV": 6.81, "r²SCAN's_relaxation_energy_eV": 0.59, "change_in_a_larger_supercell_eV": -0.02}, {"from_charge": -2, "to_charge": -1, "G₀W₀'s_level_with_the_atoms_held_eV": 2.46, "r²SCAN's_relaxation_energy_eV": 1.51, "change_in_a_larger_supercell_eV": 0.06}]}}}}, "HSE06": {"method": {"name": "HSE06 supercell at one k-point, with the atoms relaxed from where r²SCAN left them after a search in PBEsol, and also from where the other hybrid did, and from the structures that were supplied afterwards, and corrected for its size, with r²SCAN's changes of energy in a larger supercell of 168 atoms", "program": "Our DFT code, after the semilocal runs in VASP 6.6.1, with our own scripts for the search, the relaxations and the size correction", "known_error": "As it's run here, against 18 measured levels of s and p elements on a site (13 in Si or Ge), this method was 0.08 eV off on average, or 9% of the gap (36% at worst), and mostly too high, where guessing mid-gap is 32% off. That passed our mark. The tests of the method as it's run here weren't blind: the calculation, and our rules for which values count, were refined after results on those cases had been seen, though nothing was fitted to them."}, "values": {"host_band_gap_eV": 5.77, "stable_charges": [0, -2], "transition_levels": [{"charges": "0/-2", "above_valence_band_eV": 4.74, "below_conduction_band_eV": 1.03}]}}, "DD-RSH-CAM": {"method": {"name": "DD-RSH-CAM supercell at one k-point, with the atoms relaxed from where r²SCAN left them after a search in PBEsol, and also from where the other hybrid did, and from the structures that were supplied afterwards, and corrected for its size, with r²SCAN's changes of energy in a larger supercell of 168 atoms", "program": "Our DFT code, after the semilocal runs in VASP 6.6.1, with our own scripts for the search, the relaxations and the size correction", "known_error": "As it's run here, against 16 measured levels of s and p elements on a site (13 in Si or Ge), this method was 0.10 eV off on average, or 10% of the gap (42% at worst), and mostly too high, where guessing mid-gap is 31% off. That passed our mark. It gave no value for 2 more. The tests of the method as it's run here weren't blind: the calculation, and our rules for which values count, were refined after results on those cases had been seen, though nothing was fitted to them."}, "values": {"host_band_gap_eV": 6.87, "stable_charges": [2, 0, -2, -4], "transition_levels": [{"charges": "+2/0", "above_valence_band_eV": 0.03, "below_conduction_band_eV": 6.85}, {"charges": "0/-2", "above_valence_band_eV": 5.54, "below_conduction_band_eV": 1.34}, {"charges": "-2/-4", "above_valence_band_eV": 6.64, "below_conduction_band_eV": 0.23}]}}}, "agreement": "The functionals r²SCAN, HSE06 and DD-RSH-CAM agree that this defect can turn negative (an acceptor level), but not on whether it can also turn positive (a donor level): in r²SCAN and HSE06 it is stable at a charge of 0 and −2; in DD-RSH-CAM at +2, 0, −2 and −4. A level counts here however deep it is, and needn't dope the crystal. The one level that can be compared is (0/−2): r²SCAN, HSE06 and DD-RSH-CAM put it 81%, 82% and 81% of the way up their gaps, and differ by 1% of the gap. These results aren't independent: they share the structures that were supplied, the hybrids otherwise start from r²SCAN's structures and spins, or from each other's, and try no other charge, and r²SCAN takes HSE06's band edges.", "formation_energy_from_the_elements_in_mid_gap": {"about": "The guest comes from its element at 0 K, and any atom that it replaces returns to its own, so no compound limits their chemical potentials. The Fermi level is in the middle of HSE06's gap, and each method has its own lowest charge there. The elements have r²SCAN's structures and magnetic orders in each method, but for weak moments and moves worth under 0.05 eV, and any change that r²SCAN found in a larger supercell is added in each. Unless it's noted otherwise, the r²SCAN and rev-vdW-DF2 values are VASP's, shifted by our DFT code's difference from it on single points in r²SCAN. The HSE06 value comes from the same code and supercells as its levels, with no dispersion forces. The rev-vdW-DF2 value comes from single points in VASP on r²SCAN's structures and spins, at each charge within 0.5 eV of the lowest in r²SCAN. HSE06's and rev-vdW-DF2's formation energies haven't been checked against measurements.", "r²SCAN": {"program": "VASP, shifted towards our DFT code", "charge": 0, "energy_eV": 2.71}, "HSE06": {"program": "our DFT code", "charge": 0, "energy_eV": 2.6, "by_charge_with_fermi_level_at_valence_band_top_eV": {"0": 2.6, "−2": 12.08}}, "rev-vdW-DF2": {"program": "VASP, shifted towards our DFT code", "charge": 0, "energy_eV": 2.78}, "agreement": {"on_the_sign": "they agree", "spread_eV": 0.18, "spread_as_percent_of_the_mean_size": 7}}, "explaining_quantities": {"about": "These are for the first supercell, and the charges that came out stable, except those whose energy is only an estimate. Each functional relaxes from the last one's structure, and stops once it's predicted to gain under 8 meV more (16 in r²SCAN, after its first step), so distances may be a few hundredths of an Å off its own minimum, or still the last one's. One k-point can split bonds that should be equal, by as much as 6% for a soft centre in a narrow gap, and so a splitting of that size doesn't show a real distortion. A guest's move off its site may be false too. Orbitals are Kohn–Sham ones at the supercell's one k-point, which misses the band edges, and count from that functional's own valence-band top with no correction for the cell's charge, so they aren't transition levels. The nearest atoms needn't all be bonded.", "host_band_edges_on_r²SCAN's_structure_with_the_mean_potentials_aligned": {"r²SCAN": {"valence_band_top_eV": 0.0, "conduction_band_bottom_eV": 4.98}, "HSE06": {"valence_band_top_eV": -0.69, "conduction_band_bottom_eV": 5.08}}, "host_static_permittivity_in_r²SCAN_principal_values": [7.8, 7.8, 7.8], "r²SCAN": {"moments_and_shares": "within VASP's atomic spheres", "nearest_atoms_of_the_replaced_atom_Å": {"N": [1.73, 1.73, 1.74, 1.74]}, "by_charge": {"0": {"no_atom_moved_in_this_functional": true, "nearest_atoms_Å": {"N": [1.83, 1.83, 1.83, 1.83]}, "guest_off_its_site_Å": 0.03, "largest_move_of_a_host_atom_Å": 0.11, "the_cell's_moment_μB": 0, "highest_filled_orbital": {"eV": -0.24, "percent_on_the_guest": 0}, "lowest_empty_orbital": {"eV": 5.1, "percent_on_the_guest": 27}}, "-2": {"nearest_atoms_Å": {"N": [1.95, 2.0, 2.0, 2.59]}, "guest_off_its_site_Å": 1.63, "largest_move_of_a_host_atom_Å": 0.19, "the_cell's_moment_μB": 0, "highest_filled_orbital": {"eV": 1.47, "percent_on_the_guest": 46}, "lowest_empty_orbital": {"eV": 5.36, "percent_on_the_guest": 19}}}}, "HSE06": {"moments_and_shares": "Hirshfeld's and Voronoi's, in our DFT code", "nearest_atoms_of_the_replaced_atom_Å": {"N": [1.73, 1.73, 1.74, 1.74]}, "by_charge": {"0": {"nearest_atoms_Å": {"N": [1.81, 1.81, 1.81, 1.82]}, "guest_off_its_site_Å": 0.02, "largest_move_of_a_host_atom_Å": 0.09, "the_cell's_moment_μB": 0, "highest_filled_orbital": {"eV": -0.28, "percent_on_the_guest": 0}, "lowest_empty_orbital": {"eV": 6.01, "percent_on_the_guest": 7}}, "-2": {"nearest_atoms_Å": {"N": [1.94, 2.0, 2.0, 2.6]}, "guest_off_its_site_Å": 1.64, "largest_move_of_a_host_atom_Å": 0.2, "the_cell's_moment_μB": 0, "highest_filled_orbital": {"eV": 1.6, "percent_on_the_guest": 42}, "lowest_empty_orbital": {"eV": 6.15, "percent_on_the_guest": 12}}}}, "DD-RSH-CAM": {"moments_and_shares": "Hirshfeld's and Voronoi's, in our DFT code", "nearest_atoms_of_the_replaced_atom_Å": {"N": [1.73, 1.74, 1.74, 1.74]}, "by_charge": {"+2": {"nearest_atoms_Å": {"N": [1.78, 1.79, 1.8, 2.0]}, "guest_off_its_site_Å": 0.12, "largest_move_of_a_host_atom_Å": 0.67, "the_cell's_moment_μB": 0, "highest_filled_orbital": {"eV": -0.38, "percent_on_the_guest": 0}, "lowest_empty_orbital": {"eV": 4.66, "percent_on_the_guest": 5}}, "0": {"nearest_atoms_Å": {"N": [1.81, 1.81, 1.81, 1.82]}, "guest_off_its_site_Å": 0.02, "largest_move_of_a_host_atom_Å": 0.09, "the_cell's_moment_μB": 0, "highest_filled_orbital": {"eV": -0.29, "percent_on_the_guest": 0}, "lowest_empty_orbital": {"eV": 7.14, "percent_on_the_guest": 6}}, "-2": {"nearest_atoms_Å": {"N": [1.92, 1.99, 1.99, 2.6]}, "guest_off_its_site_Å": 1.6, "largest_move_of_a_host_atom_Å": 0.2, "the_cell's_moment_μB": 0, "highest_filled_orbital": {"eV": 1.96, "percent_on_the_guest": 44}, "lowest_empty_orbital": {"eV": 7.27, "percent_on_the_guest": 9}}, "-4": {"nearest_atoms_Å": {"N": [2.03, 2.09, 2.59], "Si": [2.53]}, "guest_off_its_site_Å": 1.96, "largest_move_of_a_host_atom_Å": 0.76, "the_cell's_moment_μB": 0, "highest_filled_orbital": {"eV": 3.39, "percent_on_the_guest": 41}, "lowest_empty_orbital": {"eV": 7.15, "percent_on_the_guest": 16}}}}}, "structure": {"host": {"relaxed_in": "r²SCAN", "relaxed_by": "our DFT code", "cell": {"a": 7.606, "c": 2.906}, "sites": [["Si", "6h", 0.1754, 0.406, 0.25], ["N", "2c", "1/3", "2/3", 0.25], ["N", "6h", 0.3303, 0.2991, 0.25]], "starting_structure": "a measured one from the Crystallography Open Database"}, "defect_in_r²SCAN": {"supercell_vectors_Å": [[3.803, -6.587, 5.812], [-7.606, 0.0, 5.812], [-3.803, -6.587, -5.812]], "the_16_nearest_atoms_from_the_guest_by_charge_Å": {"0": [["N", 0.25, 1.81, 0.0], ["N", -0.83, -0.54, 1.54], ["N", -0.83, -0.53, -1.54], ["N", 1.68, -0.73, 0.0], ["Si", 0.03, -0.01, 2.94], ["Si", 0.03, -0.01, -2.94], ["Si", -1.16, 2.79, 0.0], ["Si", 1.85, 2.42, 0.0], ["N", -2.53, 1.72, 0.0], ["Si", -2.22, -1.54, -1.47], ["Si", -2.22, -1.55, 1.47], ["Si", 2.47, -1.17, 1.46], ["Si", 2.47, -1.17, -1.47], ["N", -2.16, -2.47, 0.0], ["N", 0.23, 1.7, 2.9], ["N", 0.24, 1.71, -2.9]], "-2": [["N", 1.69, 0.96, 0.01], ["N", -0.92, 0.94, 1.51], ["N", -0.93, 0.95, -1.5], ["N", -2.45, -0.85, 0.0], ["Si", -2.37, 0.1, 1.49], ["Si", -2.38, 0.09, -1.49], ["Si", 2.43, 0.5, -1.44], ["Si", 2.43, 0.49, 1.45], ["N", 2.55, -1.25, -1.45], ["N", 2.56, -1.26, 1.47], ["Si", -0.09, 1.59, -2.82], ["Si", -0.08, 1.58, 2.83], ["Si", -2.1, -2.56, -0.01], ["Si", 2.55, -2.2, 0.01], ["N", 1.52, 0.92, -2.87], ["N", 1.55, 0.95, 2.88]]}}}, "notes": {"on all the methods": ["Charges from +2 to −4 were calculated, in a supercell of 84 atoms whose images lie 9.6 Å apart. There, at one mean-value k-point, away from Γ, VASP relaxed 65 defect structures with PBEsol, and then, with r²SCAN, the best at each charge that the defect held. A relaxation stops, often at its first step in the second functional, once it is predicted to gain under 4 meV more in the first or 8 meV in the second (16 after its first step), and that gain is counted. One that runs out of steps may have up to 50 meV left. The size correction (after Kumagai and Oba) uses a static permittivity of 7.7 to 7.8 by axis. Of the structures in PBEsol, 16 began from random distortions, at charges of 0 and −2. Where PBEsol left other forms near the best there, the lowest few were relaxed in r²SCAN too. Last, twelve in PBEsol began from the best structure of a nearby charge. That stage found no clearly lower state that is counted. After all that, one more structure was supplied, since other runs of ours suggested a lower state or a further stable charge. At +2 there was one from a separate search of ours for the same defect, in r²SCAN and HSE06, whose moves of the atoms were copied from a wider supercell. That one was relaxed in r²SCAN in the first supercell and, if it was sound there, in the larger one, which decides. That lowered r²SCAN's own state by 2.74 eV at +2. No such find was supplied at other charges, whose changes in the larger supercell stay as they were.", "An electron that might trap itself beside it wasn't sought.", "Only the nearest neighbours are listed, so longer bonds may be left out.", "Every value leaves out spin–orbit coupling, which in r²SCAN hardly changes the host's gap.", "The host was relaxed with its symmetry kept. On a coarser k-mesh that both codes took, VASP's gap with the supercell's PAW files differs from our DFT code's in HSE06 by −0.003 eV (−0.1%), and in DD-RSH-CAM by +0.005 eV (+0.1%).", "DD-RSH-CAM's share of exact exchange comes from the electronic permittivity in r²SCAN, and wasn't made self-consistent. Fitted to the screening in the random-phase approximation on r²SCAN's bands, its inverse range is 1.46 Å⁻¹.", "The search can still miss a lower structure. In 91 settled defects of a random sample, twelve further random starting structures at each charge that they held lowered the least energy at some Fermi level by over 0.1 eV in 11, in r²SCAN's first supercell. The median of those falls was 0.4 eV (17% of the gap), and the largest 1.9 eV. Counting unstable charges too, 27 of 424 states fell by over 0.1 eV. This record's values include no such further random structures.", "To scale any error here, 0.1 eV is 1.7% of this crystal's gap in HSE06. The tests and other runs of ours that the methods' notes cite mostly used earlier builds of the programs."], "on r²SCAN": ["Aligned by the mean electrostatic potential, HSE06's valence-band top lies 0.69 eV below r²SCAN's, and its conduction-band bottom 0.10 eV above r²SCAN's, whose gap is 4.98 eV with the supercell's settings. Unless it is said below, a deep level stays put while those edges move, so its depth changes by that edge's shift.", "With r²SCAN, VASP also relaxed the states that are stable or nearly so in a larger supercell, of 168 atoms whose images lie 13.2 Å apart, and corrected them likewise. That changed their energies by +0.05 eV at +2, 0.00 eV at 0, −0.03 eV at −1 and +0.04 eV at −2. The results include those changes, while the structures are the first cell's. Any other charge takes the change of the nearest one that was repeated. Counting from the valence-band top, the first cell alone gave (0/−2) at 4.66 eV.", "The level (0/−2) takes more than one electron at once (negative U), and there the charge −1 lies 0.88 eV higher.", "At a charge of 0, it has 4 N at 1.83 Å, where Si had 4 N at 1.73 Å. At a charge of −2, it has 3 N at 1.95 to 2.00 Å, where Si had 4 N at 1.73 Å (of which 1 N is now 3.45 Å away), and lies 1.6 Å off the site.", "At a charge of −4 it or the atoms near it can rearrange, but the best such structure that was found misses being stable by 0.54 eV where it comes nearest: it has 2 N at 2.05 to 2.12 Å, where Si had 4 N at 1.73 Å (of which 2 N are now 3.09 to 3.83 Å away), and lies 2.0 Å off the site, and one N atom has moved 0.8 Å away from the defect's site.", "With the Fermi level at the valence-band top, the formation energy is 2.13 eV at a charge of +2 and 5.99 eV at +1. By these runs those charges are never stable, and in a larger cell the defect may not keep them.", "N₂ is taken as no richer than at 1000 K and 1 bar, and all else is at 0 K. With the Fermi level less than 0.54 eV below the conduction-band bottom its energy is below zero, so it would form until it had pushed the Fermi level back.", "The size correction reaches 3.7 eV in the first supercell, so the energy at a charge of −3 and −4 is less sure. HSE06 often makes so wide a gap too narrow, by a few tenths of an eV or, in the widest, by over 2 eV, so levels may lie further from one edge or both than is given, and one just inside the true gap may be missed. The edges' error also passes into the formation energies of charged states, and of those with a shallow or localised carrier.", "The chemical potentials rest on energies at 0 K in r²SCAN, by our DFT code, of the elements, the host and any competing phases, each relaxed within its symmetry and searched for lower magnetic states in small cells. Those phases were picked from lists of known and predicted crystals by earlier calculations and learned potentials' estimates, so one may have been missed. Unmeasured cells that seem to be only the host with a little of the guest weren't counted."], "on HSE06": ["Our DFT code then relaxed the perfect cell and nine of the defect's structures in HSE06, on the same lattice. The perfect cell's atoms hardly moved. The valence-band top and the gap of 5.77 eV are HSE06's by our DFT code for the crystal's own cell, whose atoms were relaxed likewise, but on a k-mesh and with its symmetry kept. That hardly changed the gap.", "At each structure's end our DFT code searched for a lower electronic state, with the net spin free. The atoms were held in that search, so it can miss a state that is lower only once they have moved. For the states that count it found none more than 0.03 eV lower.", "At a charge of −4 the defect was also relaxed from the structure and spin that it has in DD-RSH-CAM, which gave the state that counts, whose gain on relaxing is from there. Last, this hybrid relaxed the defect straight from each supplied structure. At +2 that gave the state that counts, whose gain on relaxing is from there.", "With r²SCAN, VASP also relaxed the states that are stable or nearly so in a larger supercell, of 168 atoms whose images lie 13.2 Å apart, and corrected them likewise. That changed their energies by +0.05 eV at +2, 0.00 eV at 0, −0.03 eV at −1 and +0.04 eV at −2. HSE06 wasn't run in that cell, and its energies at those charges are given the same changes. Any other charge takes the change of the nearest one that was repeated.", "As the Fermi level rises through the gap, the defect's charge goes from 0 to −2. (0/−2) lies 4.74 eV above the valence-band top and 1.03 eV below the conduction-band bottom. It takes more than one electron at once (negative U), and there the charge −1 lies 0.93 eV higher. No positive state was found to be stable in the gap.", "Counting from the valence-band top, the study from r²SCAN's energies, in the same gap, has (0/−2) at 4.68 eV.", "At a charge of 0, it has 4 N at 1.81 Å, where Si had 4 N at 1.73 Å. At a charge of −2, it has 3 N at 1.94 to 2.00 Å, where Si had 4 N at 1.73 Å (of which 1 N is now 3.45 Å away), and lies 1.6 Å off the site.", "At a charge of −4 it can rearrange, but the best such structure that was found misses being stable by 0.27 eV where it comes nearest: it has 2 N at 2.04 to 2.10 Å, where Si had 4 N at 1.73 Å (of which 2 N are now 3.04 to 3.84 Å away), and lies 2.0 Å off the site, and one N atom has moved 0.7 Å away from the defect's site.", "The defect's own relaxation in HSE06 gained 0.17 eV at +2, 0.04 eV at +1, 0.01 eV at 0, 0.02 eV at −1, 0.01 eV at −2, 0.01 eV at −3 and 0.02 eV at −4.", "HSE06 often makes so wide a gap too narrow, by a few tenths of an eV or, in the widest, by over 2 eV, so levels may lie further from one edge or both than is given, and one just inside the true gap may be missed."], "on DD-RSH-CAM": ["Our DFT code then relaxed the perfect cell and nine of the defect's structures in DD-RSH-CAM, on the same lattice. The perfect cell's atoms moved by up to 0.01 Å, which gained 0.00 eV, and the defect's structures were given the same moves beforehand. The valence-band top and the gap of 6.87 eV are DD-RSH-CAM's by our DFT code for the crystal's own cell, whose atoms were relaxed likewise, but on a k-mesh and with its symmetry kept. That hardly changed the gap. DD-RSH-CAM's share of exact exchange falls from 100% at short range to 25% at long range, which is the inverse of the crystal's electronic permittivity, and is half way between at 0.3 Å.", "At each structure's end our DFT code searched for a lower electronic state, with the net spin free. The atoms were held in that search, so it can miss a state that is lower only once they have moved. For the states that count it found none more than 0.03 eV lower.", "At a charge of −4 the defect was also relaxed from the structure and spin that it has in HSE06, which gave no clearly lower state that it holds tightly. Last, this hybrid relaxed the defect straight from each supplied structure. At +2 that gave the state that counts, whose gain on relaxing is from there.", "With r²SCAN, VASP also relaxed the states that are stable or nearly so in a larger supercell, of 168 atoms whose images lie 13.2 Å apart, and corrected them likewise. That changed their energies by +0.05 eV at +2, 0.00 eV at 0, −0.03 eV at −1 and +0.04 eV at −2. DD-RSH-CAM wasn't run in that cell, and its energies at those charges are given the same changes. Any other charge takes the change of the nearest one that was repeated.", "As the Fermi level rises through the gap, the defect's charge goes from +2 to 0, then −2, then −4. (+2/0) lies 0.03 eV above the valence-band top and 6.85 eV below the conduction-band bottom. It takes more than one electron at once (negative U), and there the charge +1 lies 4.52 eV higher. (0/−2) lies 5.54 eV above the valence-band top and 1.34 eV below the conduction-band bottom. It takes more than one electron at once (negative U), and there the charge −1 lies 0.84 eV higher. (−2/−4) lies 6.64 eV above the valence-band top and 0.23 eV below the conduction-band bottom. It takes more than one electron at once (negative U), and there the charge −3 lies 0.52 eV higher.", "Counting from the valence-band top, the study from r²SCAN's energies, in HSE06's gap of 5.8 eV, has (0/−2) at 4.68 eV. That puts (0/−2) 1.09 eV below HSE06's conduction-band bottom.", "At a charge of 0, it has 4 N at 1.81 Å, where Si had 4 N at 1.73 Å. At a charge of +2, it has 4 N at 1.78 to 2.00 Å, where Si had 4 N at 1.73 Å, and two N have formed a bond of 1.62 Å. At a charge of −2, it has 3 N at 1.92 to 1.99 Å, where Si had 4 N at 1.73 Å (of which 1 N is now 3.45 Å away), and lies 1.6 Å off the site. At a charge of −4, it has 2 N at 2.03 to 2.09 Å, where Si had 4 N at 1.73 Å (of which 2 N are now 3.05 to 3.85 Å away), and lies 2.0 Å off the site, and one N atom has moved 0.8 Å away from the defect's site.", "The defect's own relaxation in DD-RSH-CAM gained 0.17 eV at +2, 0.07 eV at +1, 0.02 eV at 0, 0.09 eV at −1, 0.01 eV at −2, 0.03 eV at −3 and 0.09 eV at −4.", "That near the valence-band top, and at so high a charge, (+2/0) may not lie in the gap at all, given the error of the correction for the cell's size. That near the conduction-band bottom, and at so high a charge, (−2/−4) may not lie in the gap at all, given the error of the correction for the cell's size.", "In the study in r²SCAN, the last hole at a charge of +2 is bound hardly more deeply, if at all, than one that traps itself in the perfect crystal, which gains 0.16 eV with its self-interaction avoided. So it may belong or pass to the host, and that charge may not be stable. In the study in r²SCAN, the last electron at a charge of −4 is bound hardly more deeply, if at all, than one that traps itself in the perfect crystal, which gains perhaps 0.28 eV with its self-interaction avoided. So it may belong or pass to the host, and that charge may not be stable.", "At a charge of −4 it has moved so far that it is really an interstitial beside a vacancy.", "This Ge has no valence electron left to give once the defect's charge is 0, so at +2 the further holes are on the host's atoms."]}, "run_times": ["HSE06 single point, with a search for lower states, in our DFT code (84 atoms): 217 s on 8 vCPUs (AMD EPYC).", "HSE06 relaxation, with a search for lower states, in our DFT code, 4 runs (84 atoms): 79 to 592 s each on 8 vCPUs (AMD EPYC, Intel Xeon).", "HSE06 band edges of the host in our DFT code (14 atoms): 9 s on 16 vCPUs (AMD EPYC).", "HSE06 relaxation of the host's own cell in our DFT code (14 atoms): 15 s on 8 vCPUs (AMD EPYC).", "HSE06 band edges of the host in our DFT code (14 atoms): 36 s on 8 vCPUs (Intel Xeon).", "HSE06 relaxation, with a search for lower states, in our DFT code, 4 runs (84 atoms): 14 to 21 s each on one H200.", "HSE06 relaxation, with a search for lower states, in our DFT code, 2 runs (84 atoms): 14 to 22 s each on one H100.", "DD-RSH-CAM single point, with a search for lower states, in our DFT code (84 atoms): 264 s on 8 vCPUs (AMD EPYC).", "DD-RSH-CAM relaxation, with a search for lower states, in our DFT code, 4 runs (84 atoms): 142 to 975 s each on 8 vCPUs (AMD EPYC, Intel Xeon).", "DD-RSH-CAM band edges of the host in our DFT code (14 atoms): 12 s on 16 vCPUs (AMD EPYC).", "DD-RSH-CAM relaxation of the host's own cell in our DFT code (14 atoms): 55 s on 8 vCPUs (Intel Xeon).", "DD-RSH-CAM band edges of the host in our DFT code (14 atoms): 49 s on 8 vCPUs (Intel Xeon).", "DD-RSH-CAM relaxation, with a search for lower states, in our DFT code, 5 runs (84 atoms): 21 to 37 s each on one H200.", "DD-RSH-CAM relaxation, with a search for lower states, in our DFT code (84 atoms): 21 s on one H100.", "HSE06 single point of a reference in our DFT code, 2 runs (2 atoms): 13 to 21 s each on 8 vCPUs (AMD EPYC).", "r²SCAN single point, with a search for lower states, in our DFT code, 3 runs (84 atoms): 31 to 55 s each on 8 vCPUs (AMD EPYC).", "r²SCAN single point of a reference in our DFT code, 2 runs (2 atoms): 3 s each on 8 vCPUs (AMD EPYC).", "G₀W₀ of the host in our DFT code (14 atoms): 8 s on 16 vCPUs (AMD EPYC).", "G₀W₀ of a doped supercell in our DFT code, 2 runs (84 atoms): 40 to 41 s each on 16 vCPUs (AMD EPYC)."]}